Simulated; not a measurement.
{"formula": "TiO", "space_group": "P-62m", "property": "relaxed structure and formation energy", "method": {"name": "r²SCAN+U (U = 1.4 eV on Ti)", "program": "dft", "known_error": "On oxides and halides with a U in our tests, it missed measured formation enthalpies by 0.03 eV per atom and volumes by 1% on average."}, "notes": ["A learned potential took the relaxation's first steps, and DFT finished it. No distortion of lower symmetry was looked for, except any that an order of spins or orbitals brings, so the crystal may be unstable against one.", "The hull is built from a list of measured and predicted phases of these elements, in the same method. Most of those were relaxed by a learned potential and then loosely by DFT, which in a few left the potential's cell as it was.", "The energies of the metals with a U, and of O₂, F₂ and Cl₂, each have a shift that is fitted to measured formation enthalpies.", "The states at the Fermi level are averaged over about 0.1 eV.", "A label such as Ti1 counts that element's sites, in the structure's order.", "The formation energy is relative to Ti's fitted energy and O₂'s fitted energy.", "r²SCAN+U can choose the wrong magnetic order, or give one to a crystal that really has none.", "A U can give moments to a compound with one d electron that really has none, as it does the metal SrVO₃, and VO₂, whose ions really pair."], "caution": "Some of these results are doubtful; see the notes after them.", "structure": {"cell": {"a": 5.009, "c": 2.893}, "sites": [["Ti", "1a", 0, 0, 0], ["Ti", "2d", "1/3", "2/3", 0.5], ["O", "3f", 0.3917, 0, 0]], "relaxed_in": "r²SCAN+U (U = 1.4 eV on Ti)", "before_relaxation": {"source": "a calculated one from the Materials Project", "space_group": "P-62m", "cell": {"a": 4.989, "c": 2.873}, "sites": [["Ti", "1a", 0, 0, 0], ["Ti", "2d", "1/3", "2/3", 0.5], ["O", "3f", 0.3944, 0, 0]]}}, "values": {"formation_energy_eV_per_atom": -2.609, "energy_above_hull_meV_per_atom": 13, "band_gap_eV": 0.0, "states_at_fermi_level_per_eV_per_atom": 0.1, "unenhanced_sommerfeld_coefficient_mJ_per_K2_per_mol_of_atoms": 0.24, "density_g_per_cm3": 5.06, "volume_Å3_per_atom": 10.48, "magnetic_order": "antiferromagnetic", "kind_of_order_is_decided_in_this_method": true, "net_moment_μB_per_formula_unit": 0.0, "dimensions_of_bonding": 3, "is_polar": false, "nearest_neighbours_Å": {"Ti–O": 1.96}, "neighbours": {"Ti1": "3 O at 1.96 Å and 2 Ti at 2.89 Å [TiO₃ trigonal plane]", "Ti2": "6 O at 2.12 Å and 5 Ti at 2.89 Å [TiO₆ trigonal prism]", "O": "5 Ti (1 at 1.96 and 4 at 2.12 Å)"}, "lowest_mixture_of_other_formulas": [{"formula": "Ti2O3", "space_group": "Immm", "share_of_atoms": 0.833, "formation_energy_eV_per_atom": -3.146, "structure_is_from": "OQMD"}, {"formula": "Ti", "share_of_atoms": 0.167}], "energy_above_that_mixture_meV_per_atom": 13}, "measured": ["Measured on TiO (cubic, Fm-3m): density 4.93 g/cm³.", "Measured on TiO (fcc, Fm-3m): density 4.95 g/cm³.", "Measured on TiO (phase not stated): formation enthalpy -542.9 kJ/mol (298 K).", "Measured on TiO (phase not stated): formation enthalpy -542.7 kJ/mol (298.15 K).", "Measured on TiO (α): formation enthalpy -519 kJ/mol, or -2.69 eV/atom (298 K).", "Measured on TiO (Fm-3m): volume 9.89 Å³/atom (diffraction).", "Measured on TiO (Fm-3m): volume 9.11 Å³/atom (diffraction)."], "notes_on_the_results": {"notes": ["Another structure of this formula, a measured one (COD 1100042) in space group C2/m, lies 11 meV per atom above the crystal.", "The relaxed crystal is itself among the listed phases, one from the Materials Project, and the Materials Project or the COD lists a sample in its space group.", "The lowest calculated mixture of competing phases rests on the fitted energy of Ti, with which that metal's compounds are usually off by 0.1 eV for each of its atoms, and seldom by over 0.3. Alloys and other metal-rich compounds of Ti are left out in r²SCAN+U, and one of them might lower the mixture.", "Occupations of the d shells' natural orbitals, out of 1 for each spin, with U = 1.4 eV on Ti: Ti1, 0.39, 0.27 × 2, 0.22 × 2 in both spins; Ti2, majority 0.61, 0.41 × 2, 0.16 × 2 and minority 0.23, 0.21 × 2, 0.15 × 2.", "The electrons with a U may settle in several states, and this is the lowest that a search found in this cell.", "It has no gap, as the valence and conduction bands overlap, by at least 0.42 eV.", "The crystal comes out as a metal with its U, which suits insulators: a U favours moments, and an order of charges or orbitals that would open a gap can be missed."]}, "run_times": {"relaxation_and_ground_state": ["r²SCAN+U single point, 15 runs: from 3 s (6 atoms, 360 k-points, light settings) to 40 s (6 atoms, 200 k-points, spin-polarised) on 4 vCPUs, summing to 5.0 min.", "r²SCAN+U single point (12 atoms, 900 k-points, spin-polarised): 21 s on 16 vCPUs (AMD EPYC).", "r²SCAN+U relaxation (6 atoms, 832 k-points, 5 steps): 29 s on 4 vCPUs (AMD EPYC).", "r²SCAN+U relaxation (12 atoms, 448 k-points, spin-polarised, 6 steps): 41 s on 16 vCPUs (AMD EPYC).", "r²SCAN+U search for the lowest filling of the orbitals (12 atoms, 3×3×3 k-mesh, spin-polarised, light settings): 5 s on 4 vCPUs (AMD EPYC).", "r²SCAN+U single point with band energies, 4 runs (12 atoms, 900 k-points, spin-polarised): from 16 s (bands at 33 k-points) to 60 s (bands at 451 k-points) on 16 vCPUs, summing to 2.7 min.", "Together these used 82 vCPU-minutes."]}}